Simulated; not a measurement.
{"property": "capture of carriers at a defect's level", "host": "Hf₀.₅Zr₀.₅O₂ in hafnia's polar orthorhombic form, with Hf and Zr in alternate (001) planes", "formula": "HfZrO4", "space_group": "Pc", "defect": "Al on a site of Zr next to F on a site of O", "symbol": "Al_Zr–F_O", "level": "(-1/-2)", "lies_on": "site 1 of O's 4 kinds (1 Hf and 2 Zr at a mean 2.11 Å in the crystal)", "series": ["Capture at the levels of Al_Zr–F_O in Hf₀.₅Zr₀.₅O₂ in hafnia's polar orthorhombic form, with Hf and Zr in alternate (001) planes", "Capture at the (-1/-2) level of Al_Zr in Hf₀.₅Zr₀.₅O₂ in hafnia's polar orthorhombic form, with Hf and Zr in alternate (001) planes, alone and with a neighbouring defect", "Capture at the (-1/-2) level of F_O in Hf₀.₅Zr₀.₅O₂ in hafnia's polar orthorhombic form, with Hf and Zr in alternate (001) planes, alone and with a neighbouring defect"], "method": "Every value is calculated by DFT, and not measured, in our plane-wave PAW DFT code. Each is under its method's name: the screened hybrid HSE06; DD-r²SCAN, which is r²SCAN with a share of 1/ε∞ = 0.205 of unscreened exact exchange; the middle-range hybrid HISS; or plain r²SCAN, whose gap is too narrow. The cell has 144 sites, on r²SCAN's lattice, with one mean-value k-point and smooth cutoffs centred on 510 eV (HSE06 and HISS) and 570 eV (DD-r²SCAN and r²SCAN). Each charge's start came from a search of many sites, shapes and spins in r²SCAN and HSE06, on an earlier build. HSE06 relaxed those starts. To find two states that a downhill path joins, one charge's structure is then given the other charge and relaxed. Each method relaxed both states at those spins, and followed each along the line through the minima, with closed shells kept unpolarised. Lower electronic states were searched for at both minima's structures, and not at the other points. The points take a looser SCF tolerance than the default, which moved a test's energy by under 0.2 meV. Where the carrier leaves its orbital on the defect, the difference of the two curves is extended as a straight line. Levels have Kumagai and Oba's correction (Phys. Rev. B 89, 195205), and count from that method's own band edges. The ions beyond the cell are added, as a second vibration that a point charge displaces, to the relaxation energies, Huang–Rhys factors, light, barriers and cross-sections. Cross-sections follow Alkauskas, Yan and Van de Walle (Phys. Rev. B 90, 075202), on each method's anharmonic curves. All take HSE06's electron–phonon coupling with the bands within 26 meV of the edge, uncorrected for the cell's charge, and a point charge's Sommerfeld factor at HSE06's harmonic mean mass. That analysis is by our own code. There is no spin–orbit coupling, dispersion term, vibrational entropy or narrowing of the gap by vibrations.", "lab_check": {"result": "This kind missed most of the marks that were set before it was compared with measurements. Only its levels passed. The figures are HSE06's, mostly for Si, Ge and GaN, and no gate oxide or silicon nitride was checked.", "levels": "Passed in HSE06 and DD-r²SCAN, and missed in the other two. 55 of 57 were found, and missed by 0.13 eV on average (10% of the gap), and by up to 0.67. DD-r²SCAN's missed by 0.13, HISS's by 0.18 and r²SCAN's by 0.28. Differences within a host missed by 0.14 eV, which is 90% of their mean size, though those over 0.2 eV had the right sign in 93% of pairs. The only three in oxides (Ga₂O₃ and ZnO) were all about 0.4 eV too shallow (34 to 71% of their depth). HSE06's gaps of GaN and AlN are 8% too narrow, and the other hybrids' 5 to 16% too wide. Oxides' gaps may be further off.", "relaxation_energies": "Missed. 20 were too large by 0.17 eV on average (53% of the measured mean), as an offset and not a factor, and the other hybrids' were larger still. In GaN about 0.07 eV of that comes from how the measured ones are defined. Changes within a host were good to 28%, and those over 0.1 eV had the right sign in 96% of pairs. Ten phonon energies were 37% too low, largely as they leave out the ions beyond the cell.", "light": "Missed. All 16 energies were too low, by 0.45 eV on average (17%; DD-r²SCAN's missed by 12% and HISS's by 11%) and by up to 1.3 in ZnO, though changes over 0.2 eV within a host all had the right sign. Ten widths in GaN were within 11% on average, but their order was unreliable.", "cross_sections": "Missed badly. 30 of 44 got a value. The 16 that release under three times their relaxation energy were off by a median factor of 10, and by up to 10⁵. The other 14 were off by a median factor of about 6,000, and by up to 10¹⁰ or more, nearly all too low, as were all 7 at attractive centres.", "barriers": "Missed. The cross-sections' own had a value for only 11, which missed by 0.02 eV on average, or as much as their size. Of the 16 classical barriers on the curves, 8 were under 0.1 eV, and the rest were 0.12 to 2.3 eV. So a high barrier or a small cross-section here doesn't show that the real capture is slow."}, "known_error": "A random sample, of 69 levels of 25 defects, was repeated in HSE06 in a cell about twice as large, at one k-point. In gaps over 2 eV the levels moved by 0.3% of the gap on average, the relaxation energies by 1.5% of their mean and the barriers by 5% of theirs. In narrower gaps those were 1.3%, 7% and 27%, the last mostly in a few cases. Cross-sections typically moved under twofold, but at worst by over 10⁵ (in Ge). By the later, fuller set of those repeats, about one in nine distances between the minima, and one in seven Huang–Rhys factors, moved by 10% or more. Searching 26 crossings in all coordinates changed their barriers by about 20% of their mean, and lowered 5 by over 0.1 eV. In a small cell, VASP's HSE06 repeated 172 sums of the two relaxation energies to 0.3% of their mean in the wider gaps, and to 0.5% in the narrower. In one more it ended in another electronic state, and was 55% higher. A barrier that rests on an extended curve is rough. Searching 61 defects again, with three times the random moves, found a lower state at 7 of their 183 stable charges (4%).", "definitions": "Q is the mass-weighted distance along the straight line from the higher charge's minimum (x = 0) to the lower's (x = 1). A charge's relaxation energy is its energy at the other's structure above its own minimum. Its phonon energy is from the cell's curvature along Q about that minimum, and its Huang–Rhys factor counts the phonons in its relaxation. A barrier on the curves is the least classical energy at which the two states meet, with the carrier at its band's edge. Tunnelling or a crossing off the line can make a real activation energy far lower, and a repulsive centre's field adds to it. Marcus's is (released − λ)²/4λ, for the mean relaxation energy λ, where the two are within twofold. A capture is inverted if it releases more than the final charge's relaxation energy. Light's energies are vertical ones, between the level and that band's edge. They're given where they lie in the gap and both charges keep the carrier on the defect, and don't show that it glows. A width is at half height, for a Gaussian. It takes one vibration along the line for all those in the cell, and so is narrower than they would give wherever soft and stiff ones both take part. A cross-section is for direct capture by many phonons alone, into one final structure, and is the coefficient over √(3kT/m), with the density-of-states mass. It leaves out capture through excited or hydrogen-like states, other vibrations, Auger capture and light, so a real one can be far larger. The carrier is taken to be in its band, though many oxides trap holes by themselves. A host's atom between the sites, with an empty site beside it, has sometimes just swung aside by about 1 Å, with its bonds whole. A small v is a vacancy.", "notes_with_values_in_HSE06_unless_they_name_another_method": ["In this host HSE06 traps a hole with no defect, about 0.35 eV from its band's edge. So a defect binds one only by as much as its level is deeper than that.", "Some of these results are doubtful; see the notes after them."], "band_gap_eV": {"HSE06": 5.62, "DD-r²SCAN": 6.33, "HISS": 6.49, "r²SCAN": 4.47}, "level_above_valence_band_eV": {"HSE06": 5.5, "DD-r²SCAN": 5.97, "HISS": 6.36, "r²SCAN": 4.65}, "distance_between_the_minima_u½Å": {"HSE06": 2.54, "DD-r²SCAN": 2.73, "HISS": 3.25, "r²SCAN": 2.23}, "longest_move_of_an_atom_Å": {"HSE06": 0.15, "DD-r²SCAN": 0.17, "HISS": 0.21, "r²SCAN": 0.14}, "part_of_each_relaxation_energy_from_ions_beyond_the_cell_eV": 0.29, "states": [{"charge": -1, "net_spin_μB": 1, "structure_in_HSE06": "One Al lies 0.38 Å from a 7-fold site of Zr, with 5 O at 1.90 to 1.98 Å and 1 F at 1.92 Å. One F lies 0.47 Å from a 3-fold site of O, with 1 Al at 1.92 Å, 1 Hf at 2.42 Å, 1 Zr at 2.47 Å and 9 O at 2.54 to 2.98 Å. Those two atoms are 1.92 Å apart. Only an atom's twelve nearest neighbours are counted, and others may be as near as the last.", "relaxation_energy_eV": {"HSE06": 0.94, "DD-r²SCAN": 0.99, "HISS": 1.1, "r²SCAN": 0.79}, "phonon_energy_meV": {"HSE06": 27, "DD-r²SCAN": 26, "HISS": 24, "r²SCAN": 26}, "Huang_Rhys_factor": {"HSE06": 28.0, "DD-r²SCAN": 31.0, "HISS": 37.0, "r²SCAN": 23.0}}, {"charge": -2, "net_spin_μB": 0, "structure_in_HSE06": "One Al lies 0.38 Å from a 7-fold site of Zr, with 5 O at 1.89 to 1.99 Å and 1 F at 1.91 Å. One F lies 0.54 Å from a 3-fold site of O, with 1 Al at 1.91 Å, 1 Hf at 2.42 Å, 1 Zr at 2.48 Å and 9 O at 2.55 to 3.01 Å. Those two atoms are 1.91 Å apart. Only an atom's twelve nearest neighbours are counted, and others may be as near as the last.", "relaxation_is_a_rough_one_from_an_extended_curve_in": "HSE06, DD-r²SCAN, HISS and r²SCAN", "relaxation_energy_eV": {"HSE06": 0.8, "DD-r²SCAN": 0.89, "HISS": 1.09, "r²SCAN": 0.62}, "phonon_energy_meV": {"HSE06": 29, "DD-r²SCAN": 30, "HISS": 30, "r²SCAN": 27}, "Huang_Rhys_factor": {"HSE06": 21.0, "DD-r²SCAN": 24.0, "HISS": 30.0, "r²SCAN": 16.0}}], "electron_capture": {"reaction": "Al_Zr–F_O(-1) + e⁻ → Al_Zr–F_O(-2)", "centre": "repulsive", "energy_released_eV": {"HSE06": 0.12, "DD-r²SCAN": 0.36, "HISS": 0.14, "r²SCAN": -0.19}, "barrier_on_the_curves_eV": {"DD-r²SCAN": 0.09}, "Marcus's_barrier_eV": {"HSE06": 0.16, "DD-r²SCAN": 0.09, "HISS": 0.21, "r²SCAN": 0.28}, "absorbed_light_that_frees_the_carrier_eV": {"HSE06": 1.05, "DD-r²SCAN": 1.35, "HISS": 1.24, "r²SCAN": 0.6}, "direct_multiphonon_cross_section_at_300_K_cm²": {"HSE06": 5.5e-19, "DD-r²SCAN": 1.4e-17, "HISS": 7.4e-20, "r²SCAN": 2.3e-21}, "its_range_among_the_hybrids_in_decades": 2.3, "in_HSE06": {"coupling_eV_per_u½Å": 0.035, "coupling_taken_at": "Al_Zr–F_O(-2)", "Sommerfeld_factor_at_300_K": 0.015, "coefficient_at_300_K_cm³_per_s": 4.8e-12, "cross_section_cm²": {"150 K": 6.9e-21, "450 K": 4e-18}, "its_activation_energy_near_300_K_eV": 0.14}}, "hole_capture": {"reaction": "Al_Zr–F_O(-2) + h⁺ → Al_Zr–F_O(-1)", "centre": "attractive", "energy_released_eV": {"HSE06": 5.5, "DD-r²SCAN": 5.97, "HISS": 6.36, "r²SCAN": 4.65}, "barrier_on_the_curves_eV": {"HSE06": "over 2.5", "DD-r²SCAN": "over 2.5", "HISS": "over 2.5", "r²SCAN": "over 2.5"}, "Marcus's_barrier_eV": {"HSE06": "over 2.5", "DD-r²SCAN": "over 2.5", "HISS": "over 2.5", "r²SCAN": "over 2.5"}, "emitted_light_eV": {"HSE06": 4.57, "DD-r²SCAN": 4.98, "HISS": 5.26, "r²SCAN": 3.86}, "its_width_at_0_K_eV": {"HSE06": 0.5, "DD-r²SCAN": 0.5, "HISS": 0.5, "r²SCAN": 0.48}, "doubts_on_the_cross_section": "In HSE06 the capture releases over three times its relaxation energy, where one vibration gives far too little, and other routes usually take over. An attractive centre often captures much faster through its hydrogen-like states.", "direct_multiphonon_cross_section_at_300_K_cm²": {"HSE06": "under 1e-24", "DD-r²SCAN": "under 1e-24", "HISS": "under 1e-24", "r²SCAN": "under 1e-24"}, "in_HSE06": {"coupling_eV_per_u½Å": 0.01, "coupling_taken_at": "Al_Zr–F_O(-2)", "Sommerfeld_factor_at_300_K": 18.0}}, "agreement_between_methods": {"the_level_lies": {"in the gap's upper half": "HSE06, DD-r²SCAN and HISS", "outside the gap": "r²SCAN"}, "the_lower_barrier_on_the_curves_is": {"the electron's": "HSE06, DD-r²SCAN, HISS and r²SCAN"}, "the_electron's_capture_is": {"not inverted": "HSE06, DD-r²SCAN, HISS and r²SCAN"}, "the_hole's_capture_is": {"inverted": "HSE06, DD-r²SCAN, HISS and r²SCAN"}, "range_of_λ_among_the_hybrids_as_percent_of_its_mean": 24}, "atoms_in_HSE06": {"orbital_that_takes_the_carrier": "By Löwdin's projections at x = 0.5 and one k-point, which can make like atoms differ, it has 36% on Zr1 (mostly d), 18% on Hf2 (mostly d) and 18% on Zr2 (mostly d), and 11% on the half of the atoms that is furthest from the defect.", "columns": "atom | place at x = 0, in Å from the defect's middle | move to x = 1, in Å | moments at x = 0 and 1, in μB | Bader charges likewise", "nearest_atoms": ["Al1 | -0.53 0.64 0.49 | 0.00 -0.01 -0.01 | 0.01 0.00 | 2.60 2.60", "F1 | 0.53 -0.64 -0.49 | 0.01 0.07 -0.06 | 0.03 0.00 | -0.90 -0.90", "O1 | -0.82 -0.40 2.05 | -0.01 0.01 0.00 | 0.01 0.00 | -1.48 -1.49", "O2 | -1.54 1.92 1.54 | 0.00 0.01 -0.01 | 0.00 0.00 | -1.46 -1.46", "O3 | -1.99 -0.35 -0.37 | -0.01 0.01 0.00 | 0.00 0.00 | -1.44 -1.44", "O4 | 0.99 1.56 1.37 | 0.00 0.00 0.00 | 0.00 0.00 | -1.47 -1.47", "O5 | -1.15 1.88 -0.93 | 0.00 0.01 -0.01 | 0.00 0.00 | -1.48 -1.48", "Hf1 | 0.06 -2.11 -2.35 | -0.01 0.00 -0.01 | 0.01 0.00 | 2.78 2.77", "Zr1 | 2.37 -2.04 0.38 | -0.11 -0.03 0.03 | 0.48 0.00 | 2.40 2.23", "O6 | 3.23 -0.37 -0.50 | -0.03 -0.02 0.03 | 0.01 0.00 | -1.38 -1.39", "O7 | 1.55 1.82 -1.19 | 0.01 0.02 0.00 | 0.00 0.00 | -1.33 -1.33", "Hf2 | 0.10 -2.09 2.76 | 0.01 -0.03 -0.08 | 0.13 0.00 | 2.70 2.51", "O8 | 1.19 -3.59 1.62 | 0.09 -0.12 0.05 | 0.05 0.00 | -1.43 -1.43", "Zr2 | -0.22 -4.39 0.28 | 0.03 0.12 0.03 | 0.07 0.00 | 2.71 2.50", "O9 | 4.02 -3.13 -1.04 | 0.01 -0.02 -0.02 | 0.01 0.00 | -1.38 -1.38", "O10 | 0.60 -1.08 4.61 | 0.01 0.01 -0.01 | 0.00 0.00 | -1.36 -1.36", "O11 | -1.99 -5.43 -0.49 | 0.00 0.01 -0.01 | 0.00 0.00 | -1.37 -1.37", "O12 | 0.64 -6.08 -0.49 | 0.03 0.01 0.00 | 0.00 0.00 | -1.38 -1.39", "Hf3 | 2.73 -4.45 2.81 | 0.04 -0.01 0.02 | 0.02 0.00 | 2.77 2.75", "O13 | -0.81 -5.47 2.06 | 0.00 0.00 0.04 | 0.00 0.00 | -1.38 -1.38"]}, "curves_in_HSE06": {"columns": "x | Q in u½Å | the cell's energy in eV above its own minimum, of Al_Zr–F_O(-1) | of Al_Zr–F_O(-2). Brackets mark a point that the curve leaves out, as one charge's electrons are changing their state there or before it, and a dash one that wasn't obtained.", "points": ["-2.32 | -5.89 | 2.649 | –", "-1.83 | -4.65 | 1.521 | –", "-1.11 | -2.81 | 0.552 | (0.905)", "-0.49 | -1.24 | 0.120 | (0.674)", "0.00 | 0.00 | 0.000 | (0.467)", "0.25 | 0.63 | 0.036 | 0.304", "0.50 | 1.27 | 0.151 | 0.149", "0.75 | 1.90 | 0.353 | 0.040", "1.00 | 2.54 | 0.649 | 0.000", "1.48 | 3.75 | 1.499 | 0.165", "1.90 | 4.82 | 2.585 | 0.620", "2.32 | 5.90 | 4.026 | 1.416", "2.76 | 7.00 | 5.872 | 2.615"]}, "host_crystal": {"primitive_cell_Å": ["0.0000 5.0511 0.0000", "-0.0077 0.0000 5.0781", "5.2654 0.0000 -0.0080"], "supercell_matrix": [[-2, 1, -1], [1, -2, -1], [-1, -2, 1]], "nearest_image_Å": 12.5, "means_over_directions_in_r²SCAN": {"optical_permittivity": 4.88, "static_permittivity": 23.6, "mean_longitudinal_optical_phonon_meV": 83}, "masses_of_one_band_and_valley_in_HSE06": {"electron": {"density_of_states": 1.8, "harmonic_mean": 1.8}, "hole": {"density_of_states": 2.5, "harmonic_mean": 1.7}}}, "notes_on_the_results": {"notes_with_values_in_HSE06_unless_they_name_another_method": ["In r²SCAN the level lies outside the gap, so one of the two charges would give up its carrier to a band.", "With no defect, this host traps electrons in HSE06, and this level is little deeper than that, if at all. "]}, "run_times": ["HSE06 relaxation and search for lower electronic states in our DFT code, 3 runs (144 atoms): 41 to 51 s each on one H100.", "HSE06 in our DFT code: both charges' relaxations, the points of both curves, and the searches for lower electronic states (144 atoms): 245 s on one H100.", "HSE06 relaxation of the perfect supercell, and band edges in the primitive cell, in our DFT code (144 atoms): 24 s on one H200.", "HSE06 electron–phonon couplings with the band edges in our DFT code (144 atoms): 67 s on one H100.", "DD-r²SCAN in our DFT code: both charges' relaxations, the points of both curves, and the searches for lower electronic states (144 atoms): 474 s on one H100.", "DD-r²SCAN relaxation of the perfect supercell, and band edges in the primitive cell, in our DFT code (144 atoms): 31 s on one H200.", "HISS in our DFT code: both charges' relaxations, the points of both curves, and the searches for lower electronic states (144 atoms): 421 s on one H100.", "HISS relaxation of the perfect supercell, and band edges in the primitive cell, in our DFT code (144 atoms): 34 s on one H200.", "r²SCAN in our DFT code: both charges' relaxations, the points of both curves, and the searches for lower electronic states (144 atoms): 1,456 s on 32 vCPUs (Intel Xeon 6975P-C).", "r²SCAN relaxation of the perfect supercell, and band edges in the primitive cell, in our DFT code (144 atoms): 30 s on 32 vCPUs (AMD EPYC)."]}